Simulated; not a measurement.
{"formula": "ScHf2As3", "space_group": "C2/m", "property": "optical response and colour of a metal", "method": {"name": "r²SCAN", "program": "dft", "known_error": "In our tests on 21 metals, its reflectance near 633 nm missed the measured one by 4 percentage points in the median, but by 19 to 28 in copper, TiN and AuAl₂, and in an earlier test by 38 in VN."}, "notes": ["The spectrum is that of independent particles, without local fields or spin–orbit coupling. The free electrons' damping isn't calculated, but taken as 0.1 eV. The transitions between bands are smeared by 0.1 eV, and their lifetimes, which would smooth peaks and dips, are left out.", "A reflectance is a flat surface's at normal incidence, and the colour is that of its mirror reflection in daylight. They and ε are means over polarisations. The film is free-standing and has that mean ε, and the sunlight is AM1.5G. The sphere is far smaller than the wavelength, and a value for a range is a mean over photon energy. The dip is the lowest clear local minimum from 390 to 750 nm, and its place is only rough.", "The lowest plasmon is taken as the first energy at which ε₁ rises through zero with an ε₂ under 2, or under 5 if that zero is sharp. The strongest peak of energy loss can lie far higher. Over 8 eV ε₁ often grazes zero, so the plasmon can be many eV wide, and another zero could have counted. Its energy hasn't been tested against measurement."], "structure": {"cell": {"a": 14.484, "b": 3.834, "c": 9.246, "beta": 106.72}, "sites": [["Sc", "2a", 0, 0, 0], ["Sc", "2d", 0, 0.5, 0.5], ["Hf", "4i", 0.1676, 0, 0.8332], ["Hf", "4i", 0.3313, 0, 0.6651], ["As", "4i", 0.1397, 0, 0.5263], ["As", "4i", 0.1947, 0, 0.1383], ["As", "4i", 0.4718, 0, 0.1958]], "relaxed_in": "r²SCAN", "starting_structure": "a calculated one from the Alexandria database"}, "values": {"unscreened_plasma_energy_of_free_electrons_eV": 3.07, "least_unscreened_plasma_energy_over_polarisations_eV": 2.58, "polarisation_of_plasmon_and_onset": "in the direction in which the crystal conducts best", "lowest_plasmon_eV": 19.04, "interband_onset_eV": null, "reflectance_percent": {"450 nm": 41, "550 nm": 36, "633 nm": 36, "650 nm": 37}, "permittivity_at_633_nm": {"ε1": 6.1, "ε2": 10}, "dip_in_reflectance": {"wavelength_nm": 580, "reflectance_percent": 36}, "interband_ε2": {"0.5 eV": 44, "0.75 eV": 21, "1 eV": 15, "1.25 eV": 13, "1.5 eV": 11, "2 eV": 10, "3 eV": 13, "5 eV": 9.2}, "colour_CIELAB": {"L*": 67, "a*": 1, "b*": -5, "C*": 5}, "sunlight_absorbed_by_an_opaque_piece_percent": 56, "daylight_through_a_10_nm_film_percent": 39, "width_of_hyperbolic_range_eV": 0.0, "absorption_of_a_small_sphere_in_water_um2_per_um3": {"400 to 700 nm": 13, "700 to 1350 nm": 9.0}, "mean_interband_ε2_from_800_to_2500_nm": 18}, "ground_state": {"method": "r²SCAN", "program": "dft", "energy_above_hull_meV_per_atom": 39, "magnetic_order": "none"}, "notes_on_the_results": {"notes": ["The free electrons' plasma energy is 3.07 eV (3.6 at 34° from a, 3.0 along b and 2.6 at 50° from c). The plasmon is given for light polarised in the direction in which the crystal conducts best. That polarisation's ε₁ first rises through zero at 1.10 eV, but with an ε₂ of 11 that is too damped to count as a plasmon. The lowest zero that is sharp, or has little loss, is the plasmon at 19.04 eV.", "Up to 8 eV, the mean ε₂ of the transitions between bands has a local peak of 13 at 3.1 eV. For light polarised in the direction in which the crystal conducts best, the ε₂ of the transitions between bands is already over 1 at 0.3 eV, the lowest energy that is looked at, so no onset is given. A clear window, in which it stays under 1 just above the plasmon, is looked for only where the plasmon lies under 5 eV.", "At 633 nm, depending on the polarisation, the reflectance runs from 35 to 39%, a contrast of 4 points.", "The absorption of a small sphere of it in water has no strong, clear peak between 0.5 and 5 eV, but rises to 39 μm² per μm³ by 5 eV. The sphere's plasmon needs ε₁ near −3.5 and a small ε₂.", "From 5.14 eV to 6.60 eV, ε₁ is negative for one polarisation and positive for another, and that is the widest of several such stretches. But to count as hyperbolic it has to be larger in size than ε₂ in both, and no such range is 0.05 eV wide. Within that stretch it comes nearest at 5.80 eV, where ε is −2.3 + 9.5i at 28° from a and 2.3 + 9.5i along b."]}, "run_times": {"this_property": ["r²SCAN single point with independent-particle optics (12 atoms, 288 k-points, 144-point k-mesh for the optics, 210 bands, k·p interpolation between the k-points): 2.7 min on 16 vCPUs (Intel Xeon)."]}}